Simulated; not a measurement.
{"formula": "MgPtAu2O4", "space_group": "P2/m", "property": "refractive index and optical absorption", "method": {"name": "r²SCAN by independent particles, moved to HSE06's gap, without excitons, local fields, phonons or spin–orbit coupling", "program": "dft", "known_error": "In our tests on 54 crystals with direct gaps over 1.2 eV, it missed the refractive index measured below the gap by 3% on average, while Abbe numbers were about a quarter too high, and absorption near the edge was often only half the measured."}, "notes": ["If p, d or f levels of Pt and Au form a band edge, spin–orbit coupling mixes them, which can brighten a weak or forbidden transition, though not one that parity forbids, and can shrink the spread between polarisations.", "The onsets share the error of HSE06's gap. We have no test on such crystals, and in our tests on nine compounds of Pd, Pt or Ir without moments, none an oxide, fluoride or chloride, HSE06 missed the measured gap by 0.3 eV on average, either way.", "Coordinates of k are in the reciprocal axes of the conventional cell."], "caution": "The crystal's structure or ground state is in some doubt; see the notes after the results.", "values": {"refractive_index_at_long_wavelengths": 3.02, "electronic_permittivity": 9.1, "refractive_index_at_589_nm": 2.92, "refractive_index_at_589_nm_by_polarisation": {"along b": 2.72, "at 5° from c": 2.93, "nearly perpendicular to the bc plane": 3.16}, "birefringence_at_long_wavelengths": 0.386, "birefringence_at_589_nm": 0.436, "abbe_number": null, "onset_of_direct_absorption_at_1_per_μm_eV": 1.49, "onset_above_band_gap_eV": 0.74, "onset_of_direct_absorption_at_10_per_μm_eV": 1.64, "direct_absorption_at_589_nm_per_μm": 18, "efficiency_of_an_ideal_solar_cell_0.5_μm_thick_by_direct_absorption_percent": 12.2}, "structure": {"cell": {"a": 5.358, "b": 3.121, "c": 6.373, "beta": 106.46}, "sites": [["Mg", "1a", 0, 0, 0], ["Pt", "1e", 0.5, 0.5, 0], ["Au", "1f", 0, 0.5, 0.5], ["Au", "1g", 0.5, 0, 0.5], ["O", "2m", 0.3981, 0, 0.1625], ["O", "2n", 0.115, 0.5, 0.8354]], "relaxed_in": "r²SCAN", "starting_structure": "a calculated one, made by putting other elements into a structure from the Materials Project or the Crystallography Open Database and relaxing it with the learned potential PET-OMat"}, "ground_state": {"method": "r²SCAN", "program": "dft", "energy_above_hull_meV_per_atom": 0, "magnetic_order": "none"}, "notes_on_the_results": {"notes": ["Every transition is moved up by 0.72 eV, which makes the least direct gap 1.49 eV, as in HSE06. The band gap in HSE06 is 0.76 eV, and without phonons nothing is absorbed between the two.", "The transition across r²SCAN's least direct gap, at a point near k = (0.5, 0.44, −0.49), is weak: its Kane energy 2|p|²/m is 0.44 eV, as a mean over polarisations. The first transition at that point whose mean Kane energy is 1 eV or more lies 2.03 eV higher.", "Some polarisation reaches 1 per μm at 1.49 eV, and at 1.64 eV all of them do, a spread of 0.15 eV. The first polarisation lies along a and the last perpendicular to the ab plane, 87° apart.", "Up to 8 eV, the mean ε₂, smoothed, has peaks of 6.3 at 1.9 eV and 11 at 4.8 eV.", "Light of 589 nm lies above the direct gap, so the index there is the real part of a complex one, which we haven't tested and which can change fast with the wavelength. The mean index doesn't rise from 656 nm to 486, where it is 3.29 and 2.97, so it has no Abbe number.", "Sunlight (AM1.5G) offers 57.3 mA/cm² above the band gap of 0.76 eV, of which a film 500 nm thick on a mirror, with no reflection at its front, absorbs 29.0 by direct transitions. With only the radiative loss of a perfect absorber with that gap, a film's efficiency would be 12.2%. With so indirect a gap a real film also absorbs with a phonon's help, as silicon does, and could be far more efficient.", "The remaining notes are on the crystal's structure and ground state.", "In r²SCAN, a gap as narrow as this crystal's is often half the real one, or less."]}, "run_times": {"this_property": ["HSE06 single point with band energies (8 atoms, 144 k-points, bands at 7 k-points): 21 s on 16 vCPUs (AMD EPYC).", "HSE06 single point (8 atoms, 144 k-points): 40 s on 16 vCPUs (AMD EPYC).", "r²SCAN single point with independent-particle optics, 2 runs (8 atoms, 320 k-points): 16 s (1 k-point for the optics, 16 empty bands) and 5.8 min (29 empty bands) on 4 vCPUs (AMD EPYC).", "Together these used 41 vCPU-minutes."]}}